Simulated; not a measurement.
{"formula": "La8Sn2Ge", "space_group": "C2/m", "property": "orbital make-up of the electronic states", "method": {"name": "r²SCAN, with Löwdin's projections of the states", "program": "our DFT code", "known_error": "In our tests on 61 crystals, our DFT code and VASP agreed within 0.05 eV on a centre and 1 point on a share nine times in ten, but another choice of orbitals often changes a share by 10 to 60% of itself, and typically moves a centre by 0.1 eV, or by 0.3 for an early metal's d and 0.7 for a metal's p."}, "notes": ["Our DFT code projects the states on free atoms' orbitals, made orthogonal by Löwdin's method, and our own script averages over energy, so counts and shares are approximate.", "A shell's centre is the mean energy of the middle 80% of its filled states, over all its element's atoms, and its marks are the means around their 10% and 90% points. Its count includes its share of the bonds, so a formally empty shell has one too.", "Energies are from the Fermi level, and states are counted down to −12 eV, or −17 for La 5d, Sn 5s, Sn 5p, Ge 4s and Ge 4p. A shell may have gaps between its marks, so its centre is a mean and needn't be a level. Weight in a distant band can pull a mark far out, and the centre too.", "Densities of states are of both spins, and are converged to about 5%, except beside narrow peaks and in dips. Those at the Fermi level are averaged over about 0.1 eV, so beside a steep edge they take in its tail.", "The rest of the states lies in shells that aren't named, such as most elements' outer s, or in no orbital, as between the atoms. Most metals' empty p shells aren't projected on, so their neighbours' counts and shares take in part of that weight.", "The d shell of La is wide enough to take in part of the neighbours' states, so its weight in the filled states and at the Fermi level can be too high.", "The f shell of La is empty in the free atom, so its count is mixed in from other states, and its weight in the filled states and at the Fermi level depends much on the projection.", "These states are calculated without spin–orbit coupling, which would split Sn 5p."], "caution": "The crystal's structure or ground state is in some doubt; see the notes after the results.", "values": {"filled_shells": {"La 5d": {"electrons_per_atom": 2.3, "centre_eV": -1.37, "lower_mark_eV": -4.1, "upper_mark_eV": -0.2}, "La 4f": {"electrons_per_atom": 0.1, "centre_eV": -1.05, "lower_mark_eV": -2.9, "upper_mark_eV": -0.1}, "Sn 5s": {"electrons_per_atom": 1.3, "centre_eV": -7.21, "lower_mark_eV": -7.4, "upper_mark_eV": -6.9}, "Sn 5p": {"electrons_per_atom": 2.8, "centre_eV": -2.0, "lower_mark_eV": -2.8, "upper_mark_eV": -1.1}, "Ge 4s": {"electrons_per_atom": 1.3, "centre_eV": -8.18, "lower_mark_eV": -8.3, "upper_mark_eV": -7.9}, "Ge 4p": {"electrons_per_atom": 2.8, "centre_eV": -2.11, "lower_mark_eV": -2.8, "upper_mark_eV": -1.1}}, "states_at_the_fermi_level_per_eV_per_atom": 1.04, "mean_states_per_eV_per_atom_in_ranges_from_the_fermi_level": {"−1.5 to 0 eV": 0.79, "−0.3 to 0 eV": 0.93, "0 to 0.3 eV": 1.12, "0 to 1.5 eV": 1.61}, "shares_at_the_fermi_level_percent": {"La 5d": 77, "La 4f": 8, "Sn 5p": 3, "Ge 4p": 2, "the rest": 9}, "states_at_the_fermi_level_per_eV_per_atom_of_its_element": {"La 5d": 1.09, "La 4f": 0.12, "Sn 5s": 0.022, "Sn 5p": 0.18, "Ge 4s": 0.023, "Ge 4p": 0.21}}, "structure": {"cell": {"a": 19.76, "b": 5.391, "c": 7.048, "beta": 108.12}, "sites": [["La", "4i", 0.0855, 0, 0.4608], ["La", "4i", 0.1534, 0, 0.9942], ["La", "4i", 0.2791, 0, 0.6935], ["La", "4i", 0.4998, 0, 0.2305], ["Sn", "4i", 0.3313, 0, 0.2718], ["Ge", "2a", 0, 0, 0]], "relaxed_in": "r²SCAN", "starting_structure": "a calculated one from the Alexandria database"}, "ground_state": {"method": "r²SCAN", "program": "our DFT code", "energy_above_hull_meV_per_atom": 84, "magnetic_order": "ferromagnetic", "kind_of_order_is_decided_in_this_method": false}, "notes_on_the_results": {"notes": ["Within 1.5 eV of the Fermi level the density of states, per eV and atom and averaged over about 0.1 eV, is highest (3.25) at the upper end of that range. Within 1.5 eV of the Fermi level it is lowest (0.26) at −1.30 eV.", "The remaining notes are on the crystal's structure and ground state.", "The magnetic order is undecided, since the lowest states are too close to rank with confidence. DFT often gives a metal weak moments that the real one lacks, so this one's may not be real."]}, "run_times": {"this_property": ["Our DFT code, r²SCAN single point with density of states, 2 runs (11 atoms, 1,690-point k-mesh for the density of states, spin-polarised): 4.5 min (968 k-points) and 9.5 min (294 k-points) on 16 vCPUs."]}}